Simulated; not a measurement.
{"material": "amorphous SiO₂/largely crystalline HfO₂ with an oxide layer of 50% Ba and 50% Te", "family": "dipole layers between amorphous silica and largely crystalline hafnia", "design": {"dopant": "Te", "codopant": "Ba", "share": 50}, "added_cations_1e14_per_cm2": {"Ba": 3.63, "Te": 3.63}, "method": "Learned potentials made this structure. NEP89 quenched the two films, and PET-MAD relaxed them, and then, with every mass set to 25 u, melted the middle of the stack at 5000 K, held it at 3200 K for 4.5 ps, cooled it to 1400 K in 9 ps and then to 100 K, and relaxed it. r²SCAN at 500 eV (PAW, Γ point, dipole correction) then relaxed it for up to 12 steps, towards 0.12 eV/Å. Atoms tagged 0 stayed where the potentials put them, and those tagged 2 moved as one body. The undoped stacks' and crystalline oxides' values were calculated beforehand in the DFT code, with the same PAW files. A threshold shift is the vacuum step of a blank, which is the same stack with a layer of HfO₂, less this stack's.", "check_against_measurements": "This method missed its check: for six elements, differences between mean shifts were 0.32 V off, where 0.25 was allowed and predicting no change gives 0.44. That supports a large change's direction, and not its size. The other quantities are unchecked. No measured shift was compared for Ba. No measured shift was compared for Te.", "limits": "There is no silicon channel, gate metal or fixed charge, and the layer was put at the interface by hand. The potentials have no explicit long-range electrostatics. PET-MAD's energies favour large dipoles more than r²SCAN's do, so it probably exaggerates differences between layers. The slab's free faces can set its gap. The melt's height is fixed by an assumed volume for each oxide, which the added thickness mostly repeats.", "note": "This is one small glass. Its step scatters from glass to glass by 0.6 to 1.2 V, depending on the layer, so only the mean of many is a prediction. A state's shares are as the DFT code divides it among the atoms, and another division would give other shares.", "zero_of_the_shifts": "The blank only adds HfO₂ to HfO₂, which should shift nothing, yet its vacuum step lies 0.26 ± 0.05 V from that of the stack with no layer, for an unknown cause. So the zero of these shifts is unsure by about that much, and those from the blank were mostly more negative than the measured ones.", "threshold_shift_of_all_cells_V": {"mean": -1.042, "standard_error": 0.08, "cells": 127, "mean_from_the_stack_with_no_layer": -0.766}, "r2SCAN": {"vacuum_step_hafnia_less_silica_eV": -0.896, "slab_gap_eV": 2.839, "highest_filled_state_shares": {"O": 0.95, "Si": 0.0, "Hf": 0.04, "Te": 0.0, "Ba": 0.01}, "lowest_empty_state_shares": {"O": 0.44, "Si": 0.0, "Hf": 0.05, "Te": 0.49, "Ba": 0.03}, "threshold_shift_V": -0.778, "largest_force_left_eV_per_angstrom": 0.097, "dopants": {"Ba": {"effective_coordination_number": 6.17, "oxygen_bond_angstrom": 2.713, "share_of_its_oxygens_on_Si": 0.67, "share_of_its_oxygens_on_Hf": 0.43}, "Te": {"effective_coordination_number": 3.45, "oxygen_bond_angstrom": 1.96, "share_of_its_oxygens_on_Si": 0.4, "share_of_its_oxygens_on_Hf": 0.53}}, "Si_O_Si_bridges": 40, "oxygens_on_one_Si": 16, "O_O_bonds": 0}, "structure_from_the_learned_potentials": {"cell_angstrom": [10.5, 10.5, 30.0], "elements": "O O O Si O O O Si Si Si O O O O Si O O O O O O O O O O Si Si O O O Si Si O Si O O Si O O O Si Si Si O Si O O Si O O O O O O O O Si O Si O O Si Si O Si O Si Si O Si O O O Hf O O Hf O O Hf O O O Hf O O Hf Hf Hf O O Hf Hf O O O Hf Hf O O O O O O O Hf O Hf Hf Hf O O O O O O O Hf O O Hf O O Hf O Hf O O O Hf Hf O Hf O O O O O O O O Hf Hf O Te O O Te Ba O O O O O Te O Te O Ba O Ba O Ba O", "tags": "10011101101011011000001010011010111000100000101001110010001011000011011122122111111212222111221121222212211112121222111122112111111121211222212111111111111111111111", "positions_angstrom": [[6.478, 2.872, 12.389], [8.244, 7.063, 5.297], [1.873, 1.411, 7.116], [2.954, 5.899, 14.183], [5.61, 8.765, 16.504], [2.612, 6.213, 10.245], [1.326, 9.439, 7.385], [6.851, 6.5, 11.097], [9.467, 2.558, 9.677], [7.905, 9.722, 8.592], [9.133, 6.644, 14.11], [9.821, 8.393, 6.575], [7.495, 7.967, 11.343], [1.639, 3.493, 12.427], [4.308, 3.884, 6.505], [4.041, 10.143, 12.137], [7.049, 5.978, 12.645], [9.495, 9.501, 8.922], [7.973, 9.884, 5.381], [5.726, 4.216, 5.782], [7.394, 2.097, 5.649], [3.8, 10.243, 7.61], [0.2, 8.995, 14.27], [7.485, 3.846, 7.698], [7.5, 5.821, 9.723], [7.238, 3.66, 6.086], [0.405, 1.994, 6.865], [0.013, 2.149, 10.811], [7.107, 8.408, 14.203], [1.698, 5.361, 7.852], [7.793, 9.541, 11.466], [2.68, 9.256, 8.233], [2.041, 3.434, 9.75], [2.687, 10.134, 11.322], [8.11, 2.002, 10.397], [7.784, 0.582, 7.711], [1.443, 4.853, 6.321], [3.001, 4.612, 5.811], [6.724, 6.086, 15.319], [8.394, 4.509, 5.307], [8.338, 4.94, 8.556], [3.43, 1.327, 7.506], [1.965, 6.646, 8.791], [0.536, 7.417, 8.848], [0.988, 1.068, 16.614], [4.382, 4.26, 8.109], [9.368, 4.164, 9.522], [0.031, 8.687, 7.978], [7.431, 8.528, 7.554], [2.28, 1.233, 11.338], [2.512, 9.638, 9.789], [1.866, 10.355, 16.096], [0.649, 3.451, 6.229], [0.347, 5.81, 5.518], [7.205, 9.928, 9.98], [4.195, 2.248, 6.418], [9.213, 5.822, 5.833], [9.158, 5.789, 7.46], [7.498, 6.813, 14.053], [9.852, 1.128, 5.985], [5.246, 6.581, 10.791], [1.494, 2.651, 11.096], [8.248, 0.815, 6.158], [3.086, 7.684, 8.172], [8.273, 8.459, 6.138], [10.147, 2.132, 8.261], [3.922, 5.723, 11.116], [3.623, 3.473, 9.34], [3.798, 1.894, 8.978], [7.624, 1.888, 11.996], [3.676, 5.724, 12.713], [4.267, 4.15, 10.683], [9.162, 0.859, 22.427], [5.239, 9.696, 23.128], [9.89, 4.156, 18.468], [3.965, 2.553, 24.326], [5.438, 6.016, 22.816], [5.06, 9.192, 20.769], [9.447, 7.779, 21.912], [4.064, 4.071, 20.322], [1.311, 5.386, 17.045], [0.021, 0.452, 17.867], [1.508, 6.649, 13.925], [2.858, 7.579, 24.072], [7.706, 4.948, 19.524], [1.07, 4.229, 22.633], [5.332, 2.483, 22.785], [7.792, 0.816, 23.964], [0.401, 6.225, 22.615], [3.837, 6.857, 15.173], [5.321, 2.521, 20.658], [9.071, 3.373, 20.157], [2.618, 4.232, 23.935], [3.419, 9.534, 24.521], [8.914, 3.609, 22.151], [7.169, 6.692, 21.778], [10.5, 2.427, 22.892], [1.383, 1.076, 19.536], [6.037, 7.965, 23.617], [6.887, 5.804, 24.313], [3.824, 4.136, 22.29], [6.352, 4.202, 22.408], [2.781, 4.45, 14.906], [8.752, 9.337, 23.926], [1.164, 8.174, 23.163], [2.786, 4.028, 17.005], [4.53, 7.655, 18.515], [3.431, 7.658, 20.256], [8.401, 6.935, 20.284], [8.013, 7.438, 23.487], [1.716, 2.182, 17.583], [9.161, 2.486, 24.445], [1.899, 6.39, 21.078], [1.487, 2.562, 24.498], [1.588, 5.988, 24.376], [1.142, 0.57, 22.957], [2.978, 2.136, 20.037], [6.1, 8.926, 18.626], [2.549, 4.455, 19.079], [9.568, 6.752, 18.379], [10.249, 9.666, 22.364], [3.892, 7.606, 22.414], [0.275, 2.352, 20.691], [4.411, 0.633, 20.248], [6.176, 10.373, 24.703], [5.298, 6.663, 16.675], [7.834, 8.879, 19.896], [4.14, 2.354, 16.48], [5.612, 0.744, 14.798], [0.994, 5.746, 19.207], [8.847, 10.478, 19.014], [2.663, 10.07, 19.911], [7.924, 4.13, 23.811], [1.868, 7.474, 18.86], [6.455, 0.755, 22.399], [9.968, 5.615, 20.723], [10.386, 10.1, 20.362], [6.686, 2.569, 24.294], [9.317, 5.862, 23.823], [3.842, 0.757, 22.45], [4.043, 5.844, 24.334], [7.073, 9.926, 15.614], [2.717, 0.952, 24.096], [4.682, 5.959, 20.626], [10.104, 0.63, 13.708], [9.36, 9.565, 12.029], [8.775, 0.115, 14.853], [0.188, 7.952, 12.744], [10.469, 4.301, 14.19], [1.665, 9.152, 12.181], [0.236, 1.818, 15.348], [4.54, 4.948, 17.321], [7.896, 9.574, 17.453], [7.116, 1.459, 16.765], [5.879, 2.41, 15.784], [7.188, 0.306, 12.279], [8.37, 5.358, 17.744], [8.934, 2.115, 13.043], [3.673, 9.407, 14.531], [6.995, 6.818, 18.036], [4.166, 2.419, 12.905], [8.222, 1.719, 19.547], [0.757, 7.968, 16.583], [5.447, 0.251, 18.65]]}, "structure_after_r2SCAN": {"cell_angstrom": [10.5, 10.5, 30.0], "elements": "O O O Si O O O Si Si Si O O O O Si O O O O O O O O O O Si Si O O O Si Si O Si O O Si O O O Si Si Si O Si O O Si O O O O O O O O Si O Si O O Si Si O Si O Si Si O Si O O O Hf O O Hf O O Hf O O O Hf O O Hf Hf Hf O O Hf Hf O O O Hf Hf O O O O O O O Hf O Hf Hf Hf O O O O O O O Hf O O Hf O O Hf O Hf O O O Hf Hf O Hf O O O O O O O O Hf Hf O Te O O Te Ba O O O O O Te O Te O Ba O Ba O Ba O", "tags": "10011101101011011000001010011010111000100000101001110010001011000011011122122111111212222111221121222212211112121222111122112111111121211222212111111111111111111111", "positions_angstrom": [[6.518, 2.75, 12.443], [8.244, 7.063, 5.297], [1.873, 1.411, 7.116], [2.988, 5.747, 14.09], [5.788, 8.42, 16.304], [2.581, 6.185, 10.234], [1.326, 9.439, 7.385], [6.796, 6.472, 10.969], [9.46, 2.551, 9.674], [7.905, 9.722, 8.592], [9.2, 6.442, 13.766], [9.821, 8.393, 6.575], [7.489, 7.894, 11.245], [1.685, 3.503, 12.352], [4.308, 3.884, 6.505], [4.11, 10.135, 11.982], [6.976, 5.844, 12.461], [9.495, 9.501, 8.922], [7.973, 9.884, 5.381], [5.726, 4.216, 5.782], [7.394, 2.097, 5.649], [3.8, 10.243, 7.61], [0.112, 8.791, 14.167], [7.485, 3.846, 7.698], [7.452, 5.817, 9.619], [7.238, 3.66, 6.086], [0.405, 1.994, 6.865], [0.018, 2.146, 10.791], [7.214, 8.216, 13.989], [1.698, 5.361, 7.852], [7.827, 9.45, 11.413], [2.68, 9.256, 8.233], [2.041, 3.413, 9.708], [2.688, 10.098, 11.297], [8.115, 1.967, 10.385], [7.784, 0.582, 7.711], [1.443, 4.853, 6.321], [3.001, 4.612, 5.811], [6.857, 5.859, 15.099], [8.394, 4.509, 5.307], [8.338, 4.94, 8.556], [3.43, 1.327, 7.506], [1.965, 6.646, 8.791], [0.536, 7.417, 8.848], [1.162, 0.763, 16.363], [4.382, 4.26, 8.109], [9.348, 4.161, 9.539], [0.031, 8.687, 7.978], [7.431, 8.528, 7.554], [2.246, 1.19, 11.34], [2.439, 9.634, 9.769], [2.043, 10.091, 15.766], [0.649, 3.451, 6.229], [0.347, 5.81, 5.518], [7.182, 9.897, 9.964], [4.195, 2.248, 6.418], [9.213, 5.822, 5.833], [9.158, 5.789, 7.46], [7.566, 6.619, 13.828], [9.852, 1.128, 5.985], [5.202, 6.604, 10.646], [1.507, 2.625, 11.057], [8.248, 0.815, 6.158], [3.086, 7.684, 8.172], [8.273, 8.459, 6.138], [10.147, 2.132, 8.261], [3.924, 5.716, 11.05], [3.625, 3.466, 9.331], [3.798, 1.894, 8.978], [7.668, 1.792, 11.992], [3.736, 5.785, 12.64], [4.277, 4.14, 10.665], [9.312, 0.407, 22.125], [5.389, 9.244, 22.826], [10.028, 3.744, 18.134], [4.115, 2.101, 24.023], [5.588, 5.564, 22.513], [5.228, 8.772, 20.491], [9.6, 7.333, 21.603], [4.231, 3.633, 20.017], [1.444, 5.024, 16.775], [0.208, 0.078, 17.583], [1.536, 6.492, 13.883], [3.008, 7.126, 23.769], [7.848, 4.503, 19.196], [1.22, 3.777, 22.33], [5.482, 2.031, 22.483], [7.942, 0.364, 23.661], [0.551, 5.773, 22.313], [3.86, 6.64, 15.143], [5.485, 2.081, 20.358], [9.228, 2.964, 19.862], [2.768, 3.78, 23.632], [3.569, 9.081, 24.218], [9.058, 3.157, 21.85], [7.321, 6.236, 21.471], [10.65, 1.975, 22.59], [1.56, 0.678, 19.254], [6.188, 7.512, 23.314], [7.037, 5.352, 24.01], [3.975, 3.684, 21.987], [6.503, 3.75, 22.106], [2.906, 4.24, 14.677], [8.902, 8.885, 23.623], [1.314, 7.722, 22.86], [2.956, 3.682, 16.737], [4.715, 7.254, 18.273], [3.596, 7.207, 19.989], [8.534, 6.514, 19.979], [8.163, 6.986, 23.184], [1.914, 1.827, 17.355], [9.311, 2.034, 24.142], [2.047, 5.935, 20.8], [1.637, 2.11, 24.195], [1.739, 5.535, 24.074], [1.292, 0.118, 22.654], [3.129, 1.736, 19.794], [6.274, 8.549, 18.418], [2.702, 4.048, 18.791], [9.749, 6.356, 18.098], [10.4, 9.214, 22.061], [4.042, 7.154, 22.111], [0.424, 1.943, 20.386], [4.554, 0.214, 19.969], [6.326, 9.921, 24.4], [5.423, 6.33, 16.489], [8.016, 8.493, 19.666], [4.237, 2.092, 15.994], [5.809, 0.496, 14.596], [1.142, 5.329, 18.914], [9.043, 10.081, 18.776], [2.829, 9.662, 19.575], [8.074, 3.678, 23.508], [2.049, 7.054, 18.612], [6.606, 0.303, 22.096], [10.096, 5.16, 20.418], [10.59, 9.667, 20.074], [6.836, 2.116, 23.991], [9.467, 5.41, 23.52], [3.992, 0.305, 22.147], [4.193, 5.392, 24.032], [7.201, 9.662, 15.46], [2.868, 0.5, 23.794], [4.84, 5.52, 20.337], [10.168, 0.469, 13.572], [9.409, 9.416, 11.902], [8.845, 0.008, 14.736], [0.233, 7.795, 12.638], [10.531, 4.15, 14.147], [1.752, 9.074, 12.203], [0.389, 1.596, 15.17], [4.729, 4.557, 17.091], [8.074, 9.224, 17.234], [7.162, 1.17, 16.68], [6.081, 2.137, 15.563], [7.271, 0.206, 12.26], [8.548, 4.975, 17.46], [9.008, 1.995, 12.998], [3.911, 9.156, 14.291], [7.186, 6.452, 17.842], [4.156, 2.325, 12.89], [8.387, 1.299, 19.292], [0.992, 7.722, 16.405], [5.566, -0.156, 18.362]]}, "run_times": ["melt and quench of 2 cells with the learned potential PET-MAD, 64 runs (164 atoms): 2,436 to 5,922 s each on 4 vCPUs (AMD EPYC, Intel Xeon).", "r²SCAN relaxation, 127 runs (164 atoms): 134 to 1,048 s each on 16 vCPUs (AMD EPYC, Intel Xeon).", "HSE06 single point, 4 runs (164 atoms): 400 to 877 s each on 16 vCPUs (AMD EPYC, Intel Xeon)."]}